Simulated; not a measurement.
{"formula": "Ca5TiN4F2", "space_group": "Amm2", "property": "phonon spectrum", "method": {"name": "harmonic phonons by finite displacements in r²SCAN", "program": "Our DFT code for the forces and phonopy 4.13 for the dynamical matrices, with our own scripts for the force constants, their interpolation and the sums", "known_error": "In our tests of r²SCAN, 11 of 136 crystals with a measured structure had an imaginary mode, and in 7 crystals whose lowest mode was at 20i to 73i cm⁻¹, VASP's lay within 9 cm⁻¹ of it. Those tests had phonopy's usual interpolation, and not this one, which hasn't been tested against measurement. It's least sure for the softest sound waves, which it can make too stiff or too soft, above all in layers, chains or molecules."}, "notes": ["The force constants are from frozen waves at 6 distinct wavevectors, on a superlattice that is at least 11 Å across.", "The LO–TO splitting is from Born charges and ε∞ found by perturbation theory in our DFT code with r²SCAN.", "The optical frequencies at Γ are without the shift of the longitudinal modes.", "The zone's boundary is listed only where a wave doubles the cell.", "A negative frequency is an imaginary one.", "Wavevectors q are in the reciprocal axes of the conventional cell. After ≡ comes the shortest equivalent one.", "The remaining notes are on the crystal's structure and ground state.", "The gap in r²SCAN is typically 20 to 30% too narrow, by our tests."], "caution": "Some of these results are doubtful; see the notes after them.", "values": {"has_imaginary_modes": true, "most_imaginary_frequency_cm-1": -78, "most_imaginary_at": "q = (1/2, 0, 1) ≡ (1/2, 1, 0)", "highest_frequency_cm-1": 721, "optical_frequencies_at_gamma_cm-1": [119, 139, 153, 169, 173, 176, 208, 209, 214, 217, 234, 238, 243, 250, 262, 279, 280, 290, 298, 307, 307, 331, 391, 397, 433, 443, 444, 470, 522, 567, 570, 588, 692], "highest_longitudinal_frequency_at_gamma_cm-1": 706, "frequencies_at_zone_boundary_cm-1": {"q = (1/2, 0, 1) ≡ (1/2, 1, 0)": [-78, 87, 96, 115, 118, 133, 138, 147, 159, 178, 195, 200, 202, 217, 234, 245, 249, 275, 280, 289, 290, 302, 320, 331, 343, 352, 397, 411, 475, 485, 517, 529, 553, 618, 647, 721], "q = (0, 0, 1) ≡ (0, 1, 0)": [-65, 60, 89, 95, 105, 136, 137, 141, 154, 161, 174, 180, 218, 227, 229, 234, 245, 257, 269, 282, 303, 313, 329, 337, 346, 367, 416, 422, 457, 491, 514, 541, 543, 592, 655, 720], "q = (0, 1/2, 1/2)": [-29, 92, 114, 119, 124, 133, 133, 175, 183, 186, 192, 200, 205, 218, 230, 232, 247, 250, 277, 278, 298, 307, 315, 334, 367, 368, 407, 427, 432, 482, 483, 542, 561, 595, 651, 714], "q = (1/2, 1/2, 1/2)": [57, 104, 122, 132, 135, 152, 160, 172, 177, 182, 185, 207, 213, 216, 235, 237, 258, 263, 276, 276, 289, 290, 310, 318, 362, 379, 411, 421, 423, 478, 501, 524, 590, 617, 623, 715], "q = (1/2, 0, 0)": [61, 78, 89, 98, 123, 165, 168, 188, 193, 205, 211, 221, 228, 234, 243, 262, 263, 266, 276, 279, 286, 297, 307, 311, 334, 390, 394, 441, 443, 453, 475, 512, 567, 594, 675, 696]}, "dispersion_cm-1": {"(ζ, 0, 0)": {"ζ = 0": [0, 0, 0, 119, 139, 153, 173, 175, 176, 208, 209, 214, 218, 238, 243, 250, 260, 262, 279, 280, 290, 307, 307, 328, 331, 391, 397, 437, 443, 444, 491, 522, 567, 588, 678, 692], "ζ = 1/4*": [37, 40, 79, 117, 121, 156, 161, 192, 194, 205, 212, 218, 222, 240, 240, 250, 256, 264, 278, 279, 288, 302, 307, 325, 332, 391, 395, 442, 442, 446, 481, 518, 567, 591, 677, 694], "ζ = 1/2": [61, 78, 89, 98, 123, 165, 168, 188, 193, 205, 211, 221, 228, 234, 243, 262, 263, 266, 276, 279, 286, 297, 307, 311, 334, 390, 394, 441, 443, 453, 475, 512, 567, 594, 675, 696]}, "(0, ζ, 0)": {"ζ = 0": [0, 0, 0, 119, 139, 153, 169, 173, 176, 208, 209, 217, 220, 234, 241, 243, 250, 262, 280, 290, 298, 307, 307, 331, 338, 391, 399, 433, 444, 470, 476, 522, 570, 588, 677, 692], "ζ = 1/2*": [52, 59, 90, 101, 112, 138, 149, 149, 160, 178, 196, 198, 212, 222, 231, 248, 249, 264, 278, 291, 296, 303, 331, 337, 338, 379, 405, 428, 446, 477, 500, 530, 558, 591, 661, 712], "ζ = 1": [-65, 60, 89, 95, 105, 136, 137, 141, 154, 161, 174, 180, 218, 227, 229, 234, 245, 257, 269, 282, 303, 313, 329, 337, 346, 367, 416, 422, 457, 491, 514, 541, 543, 592, 655, 720]}, "(0, 0, ζ)": {"ζ = 0": [0, 0, 0, 119, 139, 163, 169, 173, 176, 208, 209, 214, 217, 234, 238, 243, 250, 262, 279, 290, 298, 305, 307, 324, 331, 391, 397, 433, 443, 450, 470, 562, 567, 570, 681, 706], "ζ = 1/2*": [23, 31, 82, 125, 138, 140, 146, 168, 181, 182, 200, 206, 208, 210, 228, 231, 234, 262, 271, 300, 304, 306, 317, 327, 357, 362, 422, 424, 453, 456, 478, 544, 559, 605, 648, 715], "ζ = 1": [-65, 60, 89, 95, 105, 136, 137, 141, 154, 161, 174, 180, 218, 227, 229, 234, 245, 257, 269, 282, 303, 313, 329, 337, 346, 367, 416, 422, 457, 491, 514, 541, 543, 592, 655, 720]}}, "density_of_states": {"bin_width_cm-1": 40, "percent_of_modes": [1, 3, 6, 9, 10, 13, 9, 11, 5, 4, 5, 5, 4, 2, 3, 3, 2, 3, 0], "percent_imaginary": 1.0}, "mean_frequency_cm-1": null, "zero_point_energy_meV_per_atom": null, "vibrational_entropy_J_per_K_mol_atoms": null, "isochoric_heat_capacity_J_per_K_mol_atoms": null}, "structure": {"cell": {"a": 6.901, "b": 9.492, "c": 5.704}, "sites": [["Ca", "2a", 0, 0, 0], ["Ca", "8f", 0.2797, 0.1834, 0.4859], ["Ti", "2b", 0.5, 0, 0.0089], ["N", "4c", 0.2716, 0, 0.2116], ["N", "4e", 0.5, 0.1626, 0.8038], ["F", "4d", 0, 0.1962, 0.7547]], "relaxed_in": "r²SCAN", "starting_structure": "a calculated one from the Alexandria database"}, "ground_state": {"method": "r²SCAN", "program": "our DFT code", "energy_above_hull_meV_per_atom": 106, "magnetic_order": "none"}, "notes_on_the_results": {"notes": ["For the interpolation, each force constant, apart from the dipoles' part, which is summed by Ewald's method, is shared among its pair's periodic images, with weights that fall as the seventh power of their distance, and the shares are then adjusted to meet Born and Huang's conditions of rotational invariance and zero stress. That leaves the modes at the superlattice's own wavevectors as they were calculated.", "There are imaginary modes at 3 of the 6 wavevectors that were calculated. The lowest calculated mode is 78i cm⁻¹ at q = (1/2, 0, 1) ≡ (1/2, 1, 0). It has 66% of its kinetic energy on Ca, 22% on N and 12% on F. N moves furthest. So the crystal would distort at 0 K, unless zero-point motion prevents it. Heat can make such a structure stable, which harmonic phonons can't show.", "The sums over the modes don't count as values, since they need every mode to be real. With every imaginary mode, which is 1.0% of all, taken as a real one of the same size, the sums over the zone give a mean frequency of 303 cm⁻¹, a zero-point energy of 56.4 meV per atom, and at 298 K an entropy of 22.4 and a heat capacity of 20.4 J/(K·mol of atoms). The lowest gap in the spectrum runs from 681 to 692 cm⁻¹.", "The dispersion's lines are in the reciprocal axes of the conventional cell, and run from Γ up to the wave that doubles the primitive cell. A point with * is interpolated, which is least sure for the lowest branches, and can make a real mode imaginary, or an imaginary one real. At ζ = 0 the longitudinal modes have their shift for that direction."]}, "run_times": {"this_property": ["Our DFT code, r²SCAN single point (12 atoms, 192 k-points): 69 s on 4 vCPUs (Intel Xeon).", "Our DFT code, r²SCAN single point, 92 runs: from 6 s (12 atoms, 192 k-points) to 60 s (24 atoms, 96 k-points) on 16 vCPUs, summing to 30 min.", "Our DFT code, r²SCAN DFPT permittivity and Born charges with their ground state (12 atoms, 96 k-points, further k-points of its own for the field's response): 14 s on 16 vCPUs (AMD EPYC).", "phonopy, phonon spectrum and thermal properties from given force constants (12 atoms): 5 s on 4 vCPUs (Intel Xeon).", "phonopy, phonon spectrum and thermal properties from given force constants (12 atoms): 17 s on 1 vCPU (Intel Xeon).", "phonopy, phonon density of states from given force constants (12 atoms): 5 s on 1 vCPU (Intel Xeon).", "phonopy, phonon dispersion from given force constants (12 atoms): 1 s on 1 vCPU (Intel Xeon).", "Together these used 8.1 vCPU-hours."]}}